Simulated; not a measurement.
{"formula": "TiTa2Si6", "space_group": "C222", "property": "optical response and colour of a metal", "method": {"name": "r²SCAN", "program": "dft", "known_error": "In our tests on 21 metals, its reflectance near 633 nm missed the measured one by 4 percentage points in the median, but by 19 to 28 in copper, TiN and AuAl₂, and in an earlier test by 38 in VN."}, "notes": ["The spectrum is that of independent particles, without local fields or spin–orbit coupling. The free electrons' damping isn't calculated, but taken as 0.1 eV. The transitions between bands are smeared by 0.1 eV, and their lifetimes, which would smooth peaks and dips, are left out.", "A reflectance is a flat surface's at normal incidence, and the colour is that of its mirror reflection in daylight. They and ε are means over polarisations. The film is free-standing and has that mean ε, and the sunlight is AM1.5G. The sphere is far smaller than the wavelength, and a value for a range is a mean over photon energy.", "The lowest plasmon is taken as the first energy at which ε₁ rises through zero with an ε₂ under 2, or under 5 if that zero is sharp. The strongest peak of energy loss can lie far higher. Over 8 eV ε₁ often grazes zero, so the plasmon can be many eV wide, and another zero could have counted. Its energy hasn't been tested against measurement."], "structure": {"cell": {"a": 4.745, "b": 8.251, "c": 6.556}, "sites": [["Ti", "2a", 0, 0, 0], ["Ta", "4k", 0.25, 0.25, 0.6659], ["Si", "4g", 0, 0.3441, 0], ["Si", "8l", 0.2438, 0.4205, 0.3307]], "relaxed_in": "r²SCAN", "starting_structure": "a calculated one from the Alexandria database"}, "values": {"unscreened_plasma_energy_of_free_electrons_eV": 3.92, "least_unscreened_plasma_energy_over_polarisations_eV": 3.6, "polarisation_of_plasmon_and_onset": "along c", "lowest_plasmon_eV": 20.71, "interband_onset_eV": null, "reflectance_percent": {"450 nm": 50, "550 nm": 50, "633 nm": 46, "650 nm": 46}, "permittivity_at_633_nm": {"ε1": 16, "ε2": 16}, "interband_ε2": {"0.5 eV": 47, "0.75 eV": 22, "1 eV": 18, "1.25 eV": 16, "1.5 eV": 16, "2 eV": 16, "3 eV": 20, "5 eV": 21}, "colour_CIELAB": {"L*": 76, "a*": -3, "b*": -1, "C*": 4}, "sunlight_absorbed_by_an_opaque_piece_percent": 50, "daylight_through_a_10_nm_film_percent": 19, "width_of_hyperbolic_range_eV": 0.0, "absorption_of_a_small_sphere_in_water_um2_per_um3": {"400 to 700 nm": 7.9, "700 to 1350 nm": 5.1}, "mean_interband_ε2_from_800_to_2500_nm": 20}, "ground_state": {"method": "r²SCAN", "program": "dft", "energy_above_hull_meV_per_atom": 0, "magnetic_order": "none"}, "notes_on_the_results": {"notes": ["The free electrons' plasma energy is 3.92 eV (3.6 along a, 3.8 along b and 4.3 along c). The plasmon is given for light polarised along c, where the crystal conducts best. That polarisation's ε₁ first rises through zero at 0.84 eV, but with an ε₂ of 24 that is too damped to count as a plasmon. The lowest zero that is sharp, or has little loss, is the plasmon at 20.71 eV.", "Up to 8 eV, the mean ε₂ of the transitions between bands has a local peak of 24 at 2.4 eV. For light polarised along c, the ε₂ of the transitions between bands is already over 1 at 0.3 eV, the lowest energy that is looked at, so no onset is given. A clear window, in which it stays under 1 just above the plasmon, is looked for only where the plasmon lies under 5 eV.", "The absorption of a small sphere of it in water has no strong, clear peak between 0.5 and 5 eV, but rises to 24 μm² per μm³ by 5 eV. The sphere's plasmon needs ε₁ near −3.5 and a small ε₂.", "From 4.76 eV to 5.20 eV, ε₁ is negative for one polarisation and positive for another, and that is the widest of several such stretches. But to count as hyperbolic it has to be larger in size than ε₂ in both, and no such range is 0.05 eV wide. Within that stretch it comes nearest at 5.07 eV, where ε is 2.5 + 22i along a, 0.32 + 20i along b and −2.5 + 22i along c."]}, "run_times": {"this_property": ["r²SCAN single point with independent-particle optics (9 atoms, 480 k-points, 55 empty bands, k·p interpolation between the k-points): 18 min on 4 vCPUs (AMD EPYC)."]}}